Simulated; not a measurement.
{"material": "amorphous SiO₂/largely crystalline HfO₂ with an oxide layer of 50% Ce and 50% Yb, at 3.6×10¹⁴ cations/cm²", "family": "thinner and thicker dipole layers between amorphous silica and largely crystalline hafnia", "design": {"dopant": "Ce", "codopant": "Yb", "share": 50, "cations": 4}, "added_cations_1e14_per_cm2": {"Ce": 1.81, "Yb": 1.81}, "method": "Learned potentials made this structure. NEP89 quenched the two films, and PET-MAD relaxed them, and then, with every mass set to 25 u, melted the middle of the stack at 5000 K, held it at 3200 K for 4.5 ps, cooled it to 1400 K in 9 ps and then to 100 K, and relaxed it. r²SCAN in VASP at 420 eV (PAW, Γ point, dipole correction) then relaxed it for up to 12 steps, towards 0.12 eV/Å. Atoms tagged 0 stayed where the potentials put them, and those tagged 2 moved as one body. A threshold shift is the vacuum step of a blank, which is the same stack with a layer of HfO₂, less this stack's. The learned potential is poor for open 4f shells, so it melted Lu in place of Yb, and only the DFT relaxation tells the two apart. There Yb is trivalent, with its 4f electrons held in the core, so their levels are left out of the gap. Our DFT code has no PAW file of Eu, Gd or Yb with 4f in the core, so VASP calculated these cells. The undoped ones are our DFT code's. The blank's layer has as many cations as this one. What HSE06 adds to the blank is taken from a blank with eight. No cell was tested for whether bonds still join the silica to the hafnia.", "check_against_measurements": "At this dose the method failed its check. With La, Al and Y, mean shifts from the blank were 0.165 V off, where predicting no shift gives 0.166, though the three came out in the measured order. From the stack with no layer, which wasn't the check's zero, they were 0.05 V off. The measured values were interpolated or scaled from other doses, and the other elements and quantities are unchecked at this one. No measured shift was compared for Ce. No measured shift was compared for Yb.", "limits": "There is no silicon channel, gate metal or fixed charge, and the layer was put at the interface by hand. The potentials have no explicit long-range electrostatics. PET-MAD's energies favour large dipoles more than r²SCAN's do, so it probably exaggerates differences between layers. The slab's free faces can set its gap. The melt's height is fixed by an assumed volume for each oxide, which the added thickness mostly repeats.", "note": "This is one small glass. Its step scatters from glass to glass by 0.6 to 1.2 V, depending on the layer, so only the mean of many is a prediction. A state's shares are of its weight inside VASP's PAW spheres, and another division would give other shares.", "zero_of_the_shifts": "The blank only adds HfO₂ to HfO₂, which should shift nothing, yet its vacuum step lies 0.21 ± 0.05 V from that of the stack with no layer, for an unknown cause. So the zero of these shifts is unsure by about that much, and those from the blank were mostly more negative than the measured ones.", "threshold_shift_of_all_cells_V": {"mean": -0.228, "standard_error": 0.074, "cells": 122, "mean_from_the_stack_with_no_layer": -0.015}, "r2SCAN": {"vacuum_step_hafnia_less_silica_eV": -1.047, "slab_gap_eV": 1.211, "highest_filled_state_shares": {"O": 0.92, "Si": 0.0, "Hf": 0.06, "Yb": 0.0, "Ce": 0.01}, "lowest_empty_state_shares": {"O": 0.02, "Si": 0.0, "Hf": 0.0, "Yb": 0.0, "Ce": 0.97}, "threshold_shift_V": -0.416, "largest_force_left_eV_per_angstrom": 0.072, "dopants": {"Ce": {"effective_coordination_number": 5.26, "oxygen_bond_angstrom": 2.237, "share_of_its_oxygens_on_Si": 0.27, "share_of_its_oxygens_on_Hf": 0.91}, "Yb": {"effective_coordination_number": 5.4, "oxygen_bond_angstrom": 2.229, "share_of_its_oxygens_on_Si": 0.64, "share_of_its_oxygens_on_Hf": 0.55}}, "Si_O_Si_bridges": 41, "oxygens_on_one_Si": 14, "O_O_bonds": 0}, "structure_from_the_learned_potentials": {"cell_angstrom": [10.5, 10.5, 28.0], "elements": "O Si O Si O O Si Si O Si O Si O O O O Si O O O O Si Si O O O Si O O O O O Si O O O O Si O O O O Si O O Si Si Si O O O Si O O Si O O O O O O Si Si O O O O O Si Si Si Si O O O O O Hf O Hf O Hf O O O O Hf O O O Hf O O O Hf Hf O O O O O Hf O O O Hf O O O O O Hf Hf Hf Hf Hf Hf O O Hf O O O O Hf Hf O Hf O O Hf O Hf O O O O Hf Hf Hf O O O O O Yb Yb O O O Ce O Ce O O", "tags": "11000111100000111010100001100110101010001001010000001100100111111111110012121112111122121221121111122122122212211212212221221212222211112212121111111111111", "positions_angstrom": [[0.638, 10.496, 12.063], [5.405, 8.512, 16.19], [5.775, 4.204, 5.62], [0.482, 7.724, 6.264], [7.397, 4.171, 7.63], [5.763, 5.254, 10.553], [5.88, 0.92, 10.292], [4.18, 0.409, 15.101], [5.579, 1.482, 11.79], [7.151, 4.893, 6.184], [1.87, 5.605, 8.499], [2.647, 4.184, 8.509], [4.549, 8.046, 6.522], [10.038, 4.964, 7.495], [10.035, 2.928, 13.357], [9.159, 5.29, 12.55], [6.158, 6.738, 9.952], [0.224, 9.252, 5.719], [7.572, 7.571, 9.744], [6.677, 8.81, 7.634], [6.635, 2.242, 9.619], [1.114, 0.074, 6.172], [10.056, 5.0, 5.864], [2.691, 8.866, 8.425], [0.391, 0.531, 7.54], [3.237, 3.827, 10.003], [4.166, 4.836, 10.892], [0.072, 7.45, 7.839], [1.223, 1.496, 5.391], [10.362, 5.945, 10.128], [0.963, 2.493, 11.151], [8.544, 4.627, 5.36], [3.093, 9.904, 9.667], [0.797, 4.043, 5.384], [3.062, 10.382, 14.081], [3.434, 2.932, 5.675], [6.923, 10.177, 10.009], [5.918, 7.465, 7.153], [4.088, 4.281, 7.774], [10.306, 6.548, 5.382], [3.34, 6.234, 10.737], [8.363, 1.619, 7.725], [0.286, 5.98, 8.52], [1.138, 4.776, 12.303], [2.669, 10.062, 6.225], [8.834, 4.025, 13.581], [9.507, 0.617, 8.348], [7.537, 9.067, 8.98], [5.611, 6.534, 8.445], [2.092, 7.518, 6.212], [8.942, 9.605, 8.452], [4.738, 3.371, 6.578], [0.22, 5.218, 17.113], [9.858, 1.055, 9.857], [7.131, 2.637, 8.115], [1.788, 3.089, 7.637], [2.069, 2.532, 13.593], [5.706, 2.26, 7.348], [6.842, 6.506, 6.216], [9.216, 2.719, 18.373], [4.493, 0.244, 9.634], [1.014, 3.166, 12.605], [3.868, 7.58, 11.45], [5.376, 7.802, 10.923], [7.37, 3.428, 13.377], [3.024, 8.92, 11.023], [3.601, 7.372, 13.013], [1.916, 0.461, 9.813], [0.694, 0.938, 10.78], [0.018, 5.862, 11.768], [1.808, 2.898, 6.0], [3.081, 8.616, 6.859], [2.091, 0.2, 18.993], [2.014, 9.024, 22.636], [0.924, 2.606, 16.644], [5.514, 9.022, 22.632], [3.981, 8.534, 17.045], [0.186, 6.76, 18.502], [8.958, 7.952, 18.595], [3.765, 2.625, 22.199], [6.954, 3.164, 17.351], [3.62, 1.414, 18.48], [3.15, 0.554, 16.452], [2.018, 2.757, 18.872], [3.767, 4.094, 20.808], [7.267, 4.093, 20.817], [5.488, 4.502, 16.94], [2.023, 6.581, 22.581], [2.235, 7.533, 15.142], [0.264, 4.097, 20.82], [7.264, 2.62, 22.203], [0.065, 7.739, 16.592], [7.776, 0.593, 16.705], [9.014, 6.58, 22.588], [3.782, 7.01, 18.568], [0.405, 1.521, 18.469], [2.065, 4.924, 15.179], [9.084, 4.587, 15.116], [2.025, 5.479, 18.955], [2.018, 3.773, 22.628], [7.269, 1.368, 20.617], [3.812, 6.064, 14.655], [3.773, 6.622, 20.622], [0.257, 1.371, 20.622], [8.958, 5.435, 18.958], [5.517, 5.212, 21.105], [0.262, 9.343, 20.823], [7.268, 6.621, 20.626], [5.109, 4.502, 14.931], [3.763, 9.342, 20.816], [9.013, 3.772, 22.636], [8.76, 4.325, 17.229], [2.144, 4.148, 17.335], [3.766, 7.874, 22.209], [1.89, 9.006, 16.566], [0.264, 7.876, 22.216], [9.015, 5.212, 21.112], [0.436, 0.023, 17.095], [5.516, 1.328, 22.568], [7.265, 7.873, 22.213], [3.764, 1.368, 20.617], [9.021, 0.228, 18.972], [7.267, 9.34, 20.818], [5.516, 6.578, 22.582], [5.47, 2.914, 13.246], [0.263, 2.624, 22.206], [5.518, 0.743, 18.808], [5.516, 10.456, 21.099], [0.267, 6.623, 20.631], [9.013, 9.024, 22.64], [2.013, 10.46, 21.105], [5.512, 3.77, 22.629], [7.106, 6.984, 18.571], [3.729, 5.743, 16.903], [5.459, 7.946, 19.059], [7.245, 5.683, 16.971], [2.013, 1.332, 22.573], [9.013, 10.46, 21.106], [7.424, 1.492, 18.434], [2.018, 5.213, 21.106], [5.404, 9.897, 15.371], [9.011, 1.33, 22.58], [4.011, 3.131, 17.384], [5.461, 5.406, 18.886], [4.856, 1.8, 14.716], [1.293, 1.235, 15.029], [1.681, 9.0, 13.102], [0.438, 7.188, 12.614], [6.851, 8.402, 16.948], [5.282, 7.232, 15.234], [0.442, 6.196, 14.955], [4.261, 4.299, 12.409], [8.952, 9.464, 16.941], [0.677, 9.658, 14.868], [1.886, 7.954, 18.351]]}, "structure_after_r2SCAN": {"cell_angstrom": [10.5, 10.5, 28.0], "elements": "O Si O Si O O Si Si O Si O Si O O O O Si O O O O Si Si O O O Si O O O O O Si O O O O Si O O O O Si O O Si Si Si O O O Si O O Si O O O O O O Si Si O O O O O Si Si Si Si O O O O O Hf O Hf O Hf O O O O Hf O O O Hf O O O Hf Hf O O O O O Hf O O O Hf O O O O O Hf Hf Hf Hf Hf Hf O O Hf O O O O Hf Hf O Hf O O Hf O Hf O O O O Hf Hf Hf O O O O O Yb Yb O O O Ce O Ce O O", "tags": "11000111100000111010100001100110101010001001010000001100100111111111110012121112111122121221121111122122122212211212212221221212222211112212121111111111111", "positions_angstrom": [[0.637, 10.664, 12.104], [5.356, 8.442, 15.883], [5.775, 4.204, 5.62], [0.482, 7.724, 6.264], [7.397, 4.171, 7.63], [5.784, 5.253, 10.552], [5.856, 0.941, 10.258], [4.117, 0.364, 14.856], [5.483, 1.537, 11.721], [7.151, 4.893, 6.184], [1.87, 5.605, 8.499], [2.647, 4.184, 8.509], [4.549, 8.046, 6.522], [10.038, 4.964, 7.495], [10.059, 2.91, 13.229], [9.071, 5.213, 12.394], [6.18, 6.739, 9.947], [0.224, 9.252, 5.719], [7.592, 7.57, 9.74], [6.677, 8.81, 7.634], [6.646, 2.253, 9.615], [1.114, 0.074, 6.172], [10.056, 5.0, 5.864], [2.691, 8.866, 8.425], [0.391, 0.531, 7.54], [3.248, 3.836, 10.006], [4.166, 4.891, 10.845], [0.072, 7.45, 7.839], [1.223, 1.496, 5.391], [10.288, 5.934, 10.072], [0.96, 2.598, 11.004], [8.544, 4.627, 5.36], [3.085, 9.95, 9.618], [0.797, 4.043, 5.384], [3.004, 10.38, 13.813], [3.434, 2.932, 5.675], [6.896, 10.183, 9.993], [5.918, 7.465, 7.153], [4.088, 4.281, 7.774], [10.306, 6.548, 5.382], [3.376, 6.289, 10.568], [8.363, 1.619, 7.725], [0.286, 5.98, 8.52], [1.091, 4.852, 12.245], [2.669, 10.062, 6.225], [8.791, 3.949, 13.43], [9.507, 0.617, 8.348], [7.537, 9.067, 8.98], [5.611, 6.534, 8.445], [2.092, 7.518, 6.212], [8.942, 9.605, 8.452], [4.738, 3.371, 6.578], [0.174, 5.172, 16.876], [9.832, 1.058, 9.86], [7.131, 2.637, 8.115], [1.788, 3.089, 7.637], [2.118, 2.57, 13.42], [5.706, 2.26, 7.348], [6.842, 6.506, 6.216], [9.165, 2.66, 18.104], [4.479, 0.281, 9.562], [1.036, 3.227, 12.48], [3.866, 7.611, 11.35], [5.404, 7.812, 10.92], [7.348, 3.311, 13.221], [3.028, 8.959, 10.956], [3.471, 7.358, 12.87], [1.888, 0.477, 9.793], [0.687, 1.015, 10.748], [-0.087, 5.87, 11.689], [1.808, 2.898, 6.0], [3.081, 8.616, 6.859], [2.04, 0.153, 18.712], [1.956, 9.005, 22.349], [0.868, 2.545, 16.369], [5.456, 9.003, 22.345], [3.936, 8.467, 16.754], [0.131, 6.723, 18.249], [8.902, 7.915, 18.32], [3.707, 2.606, 21.911], [6.907, 3.118, 17.135], [3.569, 1.364, 18.215], [3.094, 0.474, 16.209], [1.947, 2.699, 18.595], [3.709, 4.075, 20.52], [7.208, 4.074, 20.53], [5.44, 4.445, 16.767], [1.965, 6.562, 22.294], [2.172, 7.459, 14.953], [0.206, 4.078, 20.533], [7.206, 2.601, 21.916], [-0.0, 7.689, 16.357], [7.717, 0.548, 16.422], [8.956, 6.561, 22.301], [3.73, 6.97, 18.291], [0.346, 1.474, 18.19], [2.031, 4.859, 14.979], [9.021, 4.538, 14.942], [1.974, 5.436, 18.68], [1.96, 3.754, 22.341], [7.21, 1.349, 20.33], [3.778, 5.955, 14.413], [3.715, 6.604, 20.335], [0.199, 1.352, 20.335], [8.917, 5.405, 18.699], [5.459, 5.193, 20.818], [0.204, 9.324, 20.536], [7.209, 6.602, 20.339], [5.122, 4.434, 14.76], [3.705, 9.324, 20.529], [8.954, 3.753, 22.349], [8.699, 4.277, 17.017], [2.094, 4.083, 17.091], [3.708, 7.855, 21.922], [1.854, 8.994, 16.362], [0.206, 7.857, 21.929], [8.956, 5.194, 20.825], [0.38, -0.028, 16.844], [5.458, 1.31, 22.281], [7.207, 7.854, 21.925], [3.705, 1.349, 20.33], [8.956, 0.174, 18.685], [7.209, 9.321, 20.531], [5.458, 6.56, 22.295], [5.408, 2.965, 13.184], [0.205, 2.606, 21.919], [5.464, 0.707, 18.537], [5.457, 10.437, 20.812], [0.208, 6.604, 20.344], [8.954, 9.005, 22.353], [1.955, 10.441, 20.818], [5.454, 3.752, 22.342], [7.058, 6.967, 18.3], [3.701, 5.685, 16.648], [5.402, 7.906, 18.76], [7.182, 5.628, 16.75], [1.955, 1.314, 22.286], [8.955, 10.441, 20.819], [7.373, 1.43, 18.157], [1.96, 5.194, 20.819], [5.331, 9.823, 15.055], [8.953, 1.311, 22.292], [3.961, 3.082, 17.161], [5.396, 5.379, 18.646], [4.81, 1.768, 14.564], [1.17, 1.195, 14.706], [1.639, 8.961, 12.928], [0.274, 7.224, 12.497], [6.804, 8.336, 16.646], [5.236, 7.153, 14.933], [0.408, 6.166, 14.783], [4.199, 4.468, 12.412], [8.902, 9.413, 16.65], [0.65, 9.578, 14.671], [1.834, 7.904, 18.091]]}, "run_times": ["melt and quench of 2 cells with the learned potential PET-MAD, 64 runs (155 atoms): 1,972 to 4,486 s each on 4 vCPUs (AMD EPYC, Intel Xeon).", "r²SCAN relaxation in VASP, 128 runs (155 atoms): 1,279 to 12,850 s each on 16 vCPUs (AMD EPYC, Intel Xeon).", "HSE06 single point in VASP, 4 runs (155 atoms): 1,274 to 2,523 s each on 16 vCPUs (AMD EPYC, Intel Xeon)."]}